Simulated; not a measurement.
{"formula": "Sc2Zn3Ge", "space_group": "Pmm2", "property": "orbital make-up of the electronic states", "method": {"name": "r²SCAN, with Löwdin's projections of the states", "program": "our DFT code", "known_error": "In our tests on 61 crystals, our DFT code and VASP agreed within 0.05 eV on a centre and 1 point on a share nine times in ten, but another choice of orbitals often changes a share by 10 to 60% of itself, and typically moves a centre by 0.1 eV, or by 0.3 for an early metal's d and 0.7 for a metal's p."}, "notes": ["Our DFT code projects the states on free atoms' orbitals, made orthogonal by Löwdin's method, and our own script averages over energy, so counts and shares are approximate.", "A shell's centre is the mean energy of the middle 80% of its filled states, over all its element's atoms, and its marks are the means around their 10% and 90% points. Its count includes its share of the bonds, so a formally empty shell has one too.", "In our tests against measurement (in arXiv:1505.05245 and arXiv:2007.11150), r²SCAN put the d states of Zn and Cd 1.6 to 3.2 eV too high.", "Energies are from the Fermi level, and states are counted down to −17 eV. A shell may have gaps between its marks, so its centre is a mean and needn't be a level. Weight in a distant band can pull a mark far out, and the centre too.", "Densities of states are of both spins, and are converged to about 5%, except beside narrow peaks and in dips. Those at the Fermi level are averaged over about 0.1 eV, so beside a steep edge they take in its tail.", "The rest of the states lies in shells that aren't named, such as most elements' outer s, or in no orbital, as between the atoms. Most metals' empty p shells aren't projected on, so their neighbours' counts and shares take in part of that weight.", "The d shell of Sc is wide enough to take in part of the neighbours' states, so its weight in the filled states and at the Fermi level can be too high."], "caution": "The crystal's structure or ground state is in some doubt; see the notes after the results.", "values": {"filled_shells": {"Sc 3d": {"electrons_per_atom": 2.2, "centre_eV": -1.8, "lower_mark_eV": -5.9, "upper_mark_eV": -0.2}, "Zn 3d": {"electrons_per_atom": 9.9, "centre_eV": -7.55, "lower_mark_eV": -8.0, "upper_mark_eV": -7.0}, "Ge 4s": {"electrons_per_atom": 1.5, "centre_eV": -9.23, "lower_mark_eV": -10.8, "upper_mark_eV": -4.3}, "Ge 4p": {"electrons_per_atom": 3.6, "centre_eV": -3.35, "lower_mark_eV": -6.7, "upper_mark_eV": -1.2}}, "states_at_the_fermi_level_per_eV_per_atom": 0.58, "mean_states_per_eV_per_atom_in_ranges_from_the_fermi_level": {"−1.5 to 0 eV": 0.47, "−0.3 to 0 eV": 0.57, "0 to 0.3 eV": 0.53, "0 to 1.5 eV": 0.45}, "shares_at_the_fermi_level_percent": {"Sc 3d": 69, "Ge 4p": 5, "Zn 3d": 2, "the rest": 23}, "states_at_the_fermi_level_per_eV_per_atom_of_its_element": {"Sc 3d": 1.21, "Zn 3d": 0.018, "Ge 4s": 0.011, "Ge 4p": 0.19}}, "structure": {"cell": {"a": 3.267, "b": 4.271, "c": 7.369}, "sites": [["Sc", "1a", 0, 0, 0], ["Sc", "1b", 0, 0.5, 0.4888], ["Zn", "1c", 0.5, 0, 0.3361], ["Zn", "1c", 0.5, 0, 0.6659], ["Zn", "1d", 0.5, 0.5, 0.8198], ["Ge", "1d", 0.5, 0.5, 0.1575]], "relaxed_in": "r²SCAN", "starting_structure": "a calculated one from the Alexandria database"}, "ground_state": {"method": "r²SCAN", "program": "our DFT code", "energy_above_hull_meV_per_atom": 78, "magnetic_order": "ferromagnetic", "kind_of_order_is_decided_in_this_method": false}, "notes_on_the_results": {"notes": ["Within 1.5 eV of the Fermi level the density of states, per eV and atom and averaged over about 0.1 eV, is highest (0.58) at the Fermi level. Within 1.5 eV of the Fermi level it is lowest (0.38) at +1.05 eV.", "The remaining notes are on the crystal's structure and ground state.", "Another structure of this formula, one from Alexandria in space group Fmmm, lies 29 meV per atom below the crystal.", "The magnetic order is undecided, since the lowest states are too close to rank with confidence. DFT often gives a metal weak moments that the real one lacks, so this one's may not be real."]}, "run_times": {"this_property": ["Our DFT code, r²SCAN single point with density of states (6 atoms, 440 k-points, 2,700-point k-mesh for the density of states, spin-polarised): 89 s on 16 vCPUs (Intel Xeon)."]}}